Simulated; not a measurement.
{"formula": "YSc2Se4", "space_group": "Cmcm", "property": "plasma frequency and Fermi velocity", "method": {"name": "r²SCAN", "program": "The DFT code and BoltzTraP2 26.3.1", "known_error": "In our tests on 28 metals, its plasma frequencies missed the measured ones by 13% in the median and were mostly too high, most of all in the magnets Fe and FeSn, at 1.7 and 2.6 times the measured."}, "notes": ["BoltzTraP2 interpolated the bands from 134 irreducible k-points. The sums over the Fermi surface are at 300 K, without spin–orbit coupling. The plasma frequency is Drude's, unscreened. All electrons are taken to have one mean free path λ, which isn't calculated. Correlations that make electrons heavier are left out."], "caution": "The crystal's structure or ground state is in some doubt; see the notes after the results.", "structure": {"cell": {"a": 3.849, "b": 12.736, "c": 13.302}, "sites": [["Y", "4c", 0, 0.1239, 0.25], ["Sc", "8f", 0, 0.3719, 0.0655], ["Se", "4a", 0, 0, 0], ["Se", "4c", 0, 0.4585, 0.25], ["Se", "8f", 0, 0.2731, 0.6177]], "relaxed_in": "r²SCAN", "starting_structure": "a calculated one from the Alexandria database"}, "values": {"plasma_frequency_eV": 2.11, "rms_fermi_velocity_1e5_m_per_s": 2.84, "resistivity_times_mean_free_path_1e-16_ohm_m2": 38.7, "lowest_plasma_frequency_eV": 1.4, "highest_plasma_frequency_eV": 3.06, "resistivity_times_mean_free_path_along_best_axis_1e-16_ohm_m2": 20.9, "resistivity_times_mean_free_path_along_worst_axis_1e-16_ohm_m2": 69.4}, "ground_state": {"method": "r²SCAN", "program": "dft", "energy_above_hull_meV_per_atom": 30, "magnetic_order": "none"}, "notes_on_the_results": {"notes": ["The plasma frequency is 3.06 eV along a, 1.44 along b and 1.40 along c, with a root mean square of 2.11. On their own k-mesh, these sums have 0.49 states per eV and atom at the Fermi level.", "The resistivity times λ is 20.9 × 10⁻¹⁶ Ω m² along a, 65.5 along c and 69.4 along b, with a harmonic mean of 38.7.", "The remaining notes are on the crystal's structure and ground state.", "Another structure of this formula, one from Alexandria in space group P2/m, lies 27 meV per atom below the crystal."]}, "run_times": {"this_property": ["r²SCAN single point with band energies, 3 runs (14 atoms, 180 k-points): from 16 s (bands at 54 k-points) to 31 s (bands at 320 k-points) on 16 vCPUs (Intel Xeon), summing to 71 s.", "BoltzTraP2, band interpolation and Boltzmann transport, 2 runs (14 atoms, 5 bands): 2 s (134 irreducible k-points) and 3 s (54 irreducible k-points) on 4 vCPUs (AMD EPYC).", "Together these used 19 vCPU-minutes."]}}